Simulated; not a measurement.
{"material": "Hf0.5Zr0.5O2 with Zn on 9.38% of the cation sites and compensating vacancies on 4.69% of the O sites, stress-free", "series": ["Hf0.5Zr0.5O2 with 3 X on cation sites and 3 anion vacancies, in a cell of 32 formula units, stress-free: the element X changes", "Hf0.5Zr0.5O2 with n Zn on cation sites and n anion vacancies, in a cell of 32 formula units, stress-free: the number n changes", "Fluorite oxides with 3 Zn on cation sites and 3 anion vacancies, in a cell of 32 formula units, stress-free: the host changes"], "method": "Plane-wave PAW DFT in our DFT code, with static nuclei, in a neutral periodic cell of 32 formula units, Zr15Hf14Zn3O61. Structures were searched with the learned potential PET-MAD, which also proposed the steps, and relaxed on r²SCAN+rVV10's forces at the k-point (¼, ¼, ¼). Values in r²SCAN, PBEsol and LDA are each relaxed again in that functional, on its own lattice, and HSE06's are single points on the r²SCAN+rVV10 structures. Energies, gaps and charges are taken on four k-points that include Γ, after a search for lower electronic states, which also tries spin in the main method, and in the others if the gap is narrow. A gap is between the last filled and the first empty level there, a defect's included. The smooth cutoff is centred at 570 eV, or 510 eV in HSE06. The cell's edges are free and its angles held. The polar phase's long axis is a, its polar and spacer layers alternate along b, and its polar axis is c. Space groups are those of the pure oxides. The starting state was tested for a plateau by relaxing its atoms further, towards 0.001 eV/Å, and then its cell if they moved, and any fall of over 0.5 meV per formula unit was kept. The reversed states and any minimum on a route weren't tested so. The cations are in one fixed quasi-random arrangement. Coordinations are Hoppe's effective ones, with their weighted bond lengths. The dopants' and vacancies' sites aren't searched again in the reversed state, so it can differ in energy. Uniform reversal is a climbing elastic band on which the rows of anions along c are held in step, as is the ions' net shift along a and b. The atoms are otherwise free. A barrier is its top over the starting state. That top wasn't tested for a second unstable direction, so a lower way may lie beside it. The polarisation is half the charge that a reversal moves along c, by Berry phases. Those phases, and the images' and the reversed state's energies, are at (¼, ¼, ¼). The steepest slope is the field along c at which the band's own path would run downhill throughout. Nothing is relaxed in a field, so it only estimates the intrinsic coercive field. Real films switch by nuclei and moving walls, at lower fields.", "known_errors": ["The checks against measurements give mean differences, for r²SCAN+rVV10 unless another method is named. Our marks were set beforehand. A value's is in brackets, and changes between compositions or stresses have to be within 50% of their size, with 80% going the right way.", "The polarisation by the tetragonal route, against spontaneous ones inferred from Y-doped HfO2 films: 12% off on 3 values (mark 20%). This met our marks.", "That polarisation, against √3 times the remanent one of (111) HfO2 films with Ce, Y or Zr: 2.1 times as large on 5 values (mark 20%); the changes are 46% off; 2 of 2 go the right way. This missed our marks. A remanent value counts only the part of a film that is polar and switches.", "The steepest slope of a uniform reversal's energy against its polarisation, on the route where it's least, against the coercive fields along c of (111) HfO2 films with Ce, Y or Zr: 7.7 times as large on 5 values (mark 50%). This missed our marks. Films switch by nuclei and moving walls.", "Barriers have no measured values. Other dopants weren't checked, nor the effects of vacancies or strain.", "VASP's r²SCAN+rVV10 differs by 4% on 22 barriers (of 74 meV per formula unit on average).", "In undoped crystals, on 24 barriers (of 106 meV per formula unit on average), the differences from the RPA are 5% for r²SCAN+rVV10, 7% for r²SCAN, 5% for PBEsol, 9% for LDA and 12% for HSE06.", "The free path is searched twice, the second time harder, and the lower sound one is kept. ", "Our DFT code warns that the Berry phases' mesh is coarse, but 2×2×4 k-points changed 15 polarisations by 0.3% at most.", "Another quasi-random arrangement of the dopants changed 48 uniform barriers by 11% on average, and 37 meV per formula unit at most."], "starting_state": {"r²SCAN+rVV10": {"a_b_c_A": [5.206, 5.041, 5.073], "volume_per_cation_site_A3": 33.29, "by_element": {"Zn": {"coordination": 4.9, "bond_A": 2.076, "bader_charge_e": 1.37}, "Hf": {"coordination": 6.4, "bond_A": 2.115, "bader_charge_e": 2.71}, "Zr": {"coordination": 6.6, "bond_A": 2.139, "bader_charge_e": 2.69}, "O": {"coordination": 3.4, "bond_A": 2.124, "bader_charge_e": -1.35}}, "mean_anion_shifts_from_fluorite_A": {"tetragonal_along_a": 0.308, "polar_along_c": 0.243, "antipolar_along_c": 0.25}}, "gap_eV": {"r²SCAN+rVV10": 3.84, "HSE06": 5.03}}, "uniform_reversal": {"by the tetragonal structure": {"motion": "The threefold oxygens go back through their fluorite sites, and the same layers end polar.", "no_band_to_a_reversed_state": "In r²SCAN+rVV10 the reversed state relaxed to a structure nearer to the cubic phase. It ended 0.31 Å rms from the pure cubic phase, with 3 atoms over 0.7 Å from its sites, and 16% of the way to the polar phase.", "barrier_to_the_tetragonal_phase_meV_per_formula_unit": {"r²SCAN+rVV10": 11.2, "HSE06": 9.6}, "r²SCAN+rVV10": {"tetragonal_minimum": "yes", "anions'_mean_travel_against_the_cations_A": 0.265, "effective_charge_of_an_anion_over_that_travel_e": -1.99, "images": {"charge_switched_uC_per_cm2": [0.0, 6.2, 13.3, 22.8, 32.4, 42.2, 48.4], "energy_meV_per_formula_unit": [0.0, 6.0, 11.2, 6.4, -6.8, -26.1, -34.7], "largest_force_left_eV_per_A": 0.03}}, "top": {"r²SCAN+rVV10": {"a_b_c_A": [5.178, 5.058, 5.073], "volume_per_cation_site_A3": 33.22, "by_element": {"Zn": {"coordination": 4.8, "bond_A": 2.086, "bader_charge_e": 1.37}, "Hf": {"coordination": 6.4, "bond_A": 2.122, "bader_charge_e": 2.72}, "Zr": {"coordination": 6.5, "bond_A": 2.133, "bader_charge_e": 2.69}, "O": {"coordination": 3.3, "bond_A": 2.127, "bader_charge_e": -1.35}}, "mean_anion_shifts_from_fluorite_A": {"tetragonal_along_a": 0.276, "polar_along_c": 0.166, "antipolar_along_c": 0.153}}, "gap_eV": {"r²SCAN+rVV10": 3.95, "HSE06": 5.11}}}, "with the layers changing roles": {"motion": "The spacer layers turn polar as the polar ones turn into spacers. Halfway is the Pbcn structure, or the tetragonal one where the antipolar shift vanishes.", "no_band_to_a_reversed_state": "In r²SCAN+rVV10 the reversed state relaxed to a structure nearer to the tetragonal phase. It ended 0.29 Å rms from the pure tetragonal phase, with 1 atom over 0.7 Å from its sites, and 13% of the way to the polar phase."}, "across the cation planes": {"motion": "The threefold oxygens go on through a plane of cations, by the Pbcm structure. That moves charge the opposite way to the other two routes.", "no_band_to_a_reversed_state": "In r²SCAN+rVV10 the reversed state relaxed to a structure nearer to the tetragonal phase. It ended 0.34 Å rms from the pure tetragonal phase, with 4 atoms over 0.7 Å from its sites, and 22% of the way to the antipolar phase."}}, "run_times": ["tighter r²SCAN+rVV10 relaxations of the phases in our DFT code, 12 runs (93 atoms): 54 to 338 s each on 8 vCPUs (AMD EPYC, Intel Xeon).", "one route's r²SCAN+rVV10 relaxations and elastic bands in our DFT code, with starts and steps from PET-MAD, 3 runs (93 atoms): 414 to 1,125 s each on 8 vCPUs (AMD EPYC).", "r²SCAN+rVV10 single points in our DFT code, with a search for lower electronic states and Bader charges (93 atoms): 1,691 s on 8 vCPUs (Intel Xeon).", "the phases, bands and saddle relaxed again in r²SCAN, in our DFT code, with steps from PET-MAD (93 atoms): 270 s on 8 vCPUs (AMD EPYC).", "tighter r²SCAN relaxations of the phases in our DFT code (93 atoms): 478 s on 8 vCPUs (Intel Xeon).", "r²SCAN single points in our DFT code, with a search for lower electronic states (93 atoms): 673 s on 8 vCPUs (Intel Xeon).", "the phases, bands and saddle relaxed again in PBEsol, in our DFT code, with steps from PET-MAD (93 atoms): 212 s on 8 vCPUs (AMD EPYC).", "tighter PBEsol relaxations of the phases in our DFT code (93 atoms): 313 s on 8 vCPUs (Intel Xeon).", "PBEsol single points in our DFT code, with a search for lower electronic states (93 atoms): 215 s on 8 vCPUs (Intel Xeon).", "the phases, bands and saddle relaxed again in LDA, in our DFT code, with steps from PET-MAD (93 atoms): 191 s on 8 vCPUs (Intel Xeon).", "tighter LDA relaxations of the phases in our DFT code (93 atoms): 284 s on 8 vCPUs (Intel Xeon).", "LDA single points in our DFT code, with a search for lower electronic states (93 atoms): 93 s on 8 vCPUs (AMD EPYC).", "HSE06 single points in our DFT code, with a search for lower electronic states (93 atoms): 1,744 s on 16 vCPUs (Intel Xeon).", "r²SCAN+rVV10 single points in our DFT code, with a search for lower electronic states and Berry phases (93 atoms): 358 s on 16 vCPUs (Intel Xeon Platinum 8488C).", "r²SCAN+rVV10 single points in our DFT code, with a search for lower electronic states, 2 runs (93 atoms): 173 to 314 s each on 8 vCPUs (AMD EPYC, Intel Xeon)."]}